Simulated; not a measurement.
{"formula": "NaBiSe2", "space_group": "R-3m", "property": "Bader charges", "method": {"name": "r²SCAN+rVV10, with Bader's analysis of the density", "program": "our DFT code", "known_error": "In our tests on over 100 crystals, our DFT code's and VASP's mean charges of an element differed by 0.01 e in the median, and by about 0.3 e at most, in perchlorates, where our DFT code's match a calculation with all the electrons."}, "notes": ["A Bader charge is not an oxidation state: in a salt it's usually smaller, and in an alloy it also counts how the atoms share the space.", "Our own script averages the atoms' charges, and gives any maximum of the density on a bond between two like atoms of a non-metal or metalloid to those atoms.", "The values leave out spin–orbit coupling.", "The remaining notes are on the crystal's structure and ground state.", "Without spin–orbit coupling, the gap in r²SCAN+rVV10 of a compound of Pb, Bi or Po can be far wider than the real one, as it is in PbTe and Bi₂Te₃.", "With spin–orbit coupling a gap in r²SCAN+rVV10 is usually too narrow, so it needn't be nearer the real one than the gap without."], "caution": "The crystal's structure or ground state is in some doubt; see the notes after the results.", "values": {"mean_charges_e": {"Na": 0.85, "Bi": 1.19, "Se": -1.02}, "mean_basin_volumes_Å3": {"Na": 9.7, "Bi": 23.4, "Se": 36.3}}, "structure": {"cell": {"a": 4.177, "c": 20.964}, "sites": [["Na", "3a", 0, 0, 0], ["Bi", "3b", 0, 0, 0.5], ["Se", "6c", 0, 0, 0.2475]], "relaxed_in": "r²SCAN+rVV10", "starting_structure": "a calculated one from the Materials Project"}, "ground_state": {"method": "r²SCAN+rVV10", "program": "our DFT code", "energy_above_hull_meV_per_atom": 0, "magnetic_order": "none"}, "notes_on_the_results": {"notes": ["The remaining notes are on the crystal's structure and ground state.", "Learned potentials relaxed some other structures of this formula and put them higher, and DFT didn't calculate them, so one may still be lower."]}, "run_times": {"this_property": ["Our DFT code, r²SCAN+rVV10 single point with Bader charges (4 atoms, 392 k-points): 16 s on 4 vCPUs (Intel Xeon)."]}}